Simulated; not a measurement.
{"formula": "Ba2VO3F", "space_group": "Pmmn", "property": "band gap", "method": {"name": "HSE06, without phonons or spin–orbit coupling", "program": "dft", "known_error": "In our tests on seven magnetic oxides of Ti or V, HSE06's gap was 0.9 to 2.2 eV wider than the measured one."}, "notes": ["Whether the gap is direct is judged in the zone of the magnetic cell, which is twice as large as the crystal's primitive cell and folds its bands.", "Excitations within a partly filled d shell can absorb light far below this gap.", "The remaining notes are on the crystal's structure and ground state.", "r²SCAN+U can choose the wrong magnetic order, or give one to a crystal that really has none.", "With a U, an order of the d orbitals can distort a crystal far more than it really does."], "caution": "The crystal's structure or ground state is in some doubt; see the notes after the results.", "values": {"band_gap_eV": 2.63, "gap_type": "indirect", "least_direct_gap_eV": 2.77, "sizes_of_the_largest_moments_within_atomic_spheres_μB": {"V": 1.43}}, "structure": {"origin_choice": 2, "cell": {"a": 3.929, "b": 4.168, "c": 13.576}, "sites": [["Ba", "2a", 0.25, 0.25, 0.1064], ["Ba", "2a", 0.25, 0.25, 0.3774], ["V", "2a", 0.25, 0.25, 0.7672], ["O", "2a", 0.25, 0.25, 0.9054], ["O", "2b", 0.25, 0.75, 0.2565], ["O", "2b", 0.25, 0.75, 0.752], ["F", "2a", 0.25, 0.25, 0.5826]], "relaxed_in": "r²SCAN+U (U = 1 eV on V)", "starting_structure": "a calculated one from the Open Quantum Materials Database"}, "ground_state": {"method": "r²SCAN+U", "program": "dft", "energy_above_hull_meV_per_atom": 5, "band_gap_eV": 1.21, "magnetic_order": "antiferromagnetic"}, "notes_on_the_results": {"notes": ["The remaining notes are on the crystal's structure and ground state.", "The crystal's relaxation began in space group P4/nmm with 14 atoms in the primitive cell, and didn't keep that symmetry.", "The lowest calculated mixture of competing phases rests on the fitted energy of V, with which that metal's compounds are usually off by 0.1 eV for each of its atoms, and seldom by over 0.3. Alloys and other metal-rich compounds of V are left out in r²SCAN+U, and one of them might lower the mixture."]}, "run_times": {"this_property": ["HSE06 single point with band energies (28 atoms, 16 k-points, bands at 5 k-points, spin-polarised): 64 s on 16 vCPUs (AMD EPYC)."]}}